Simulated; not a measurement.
{"series": "Crystals in Fm-3m with 1 Zr and 1 X in the primitive cell: Hall coefficients", "what_changes": "the element X, and at times its site or the structure's type", "about": "These values are gathered from the members' own records, and the series may have further members that aren't given here. A pair of members is compared in the methods that have both. The methods disagree on it if two put it in opposite orders, each by more than any stated margin, and it's otherwise too close to tell if one is within that margin. Signs are counted likewise. A percentage is null where the mean size is within the margin. Agreement between methods doesn't show that they're right.", "quantities": [{"quantity": "the mean weak-field Hall coefficient at 295 K, for equal mean free paths, in 1e-10 m³/C", "methods_and_checks": ["Plane-wave PAW DFT, on perfect crystals at zero pressure, some of which may really be disordered, or stable only at another pressure or temperature. The main method is r²SCAN. Every method takes the main one's 0 K lattice. The transport is semiclassical, and the scattering isn't calculated: all states are assumed to have equal paths. The mean is a third of the Hall tensor's trace, and is negative for electrons. Our Hall coefficients missed their lab check, which was fixed beforehand for equal paths. In 15 nonmagnetic compounds at room temperature, two of them silicides and none an aluminide, the main method's differed from the measured ones by a median 59%, with one sign wrong, and 5 of 14 elements' signs were wrong too. For equal times the compounds' differed by 57%, with no sign wrong. With the phonons' own scattering they differed by 39%, with no sign wrong, in the 14 that gave a value. Most of the measurements are of films or were read off figures, and three doubtful ones were left out. Other studies of three of our worst misses, which we looked for only afterwards, differ from those used by up to tenfold and lie nearer to ours, so these figures may overstate our errors up to twofold."], "members": [{"member": "ZrC (Fm-3m)", "note": "The mean Hall coefficient's sign depends on the scattering: r²SCAN's for equal paths is the opposite of that for the phonons' own scattering in r²SCAN, PBEsol and RPBE, and so may be wrong.", "r²SCAN": -6.96, "PBEsol": -4.08, "LAK": -7.13, "HSE06": -6.96, "r²SCAN with spin–orbit coupling": -7.96}, {"member": "ZrN (Fm-3m)", "r²SCAN": -1.24, "PBEsol": -1.23, "LAK": -1.24, "HSE06": -1.24, "r²SCAN with spin–orbit coupling": -1.22}, {"member": "ZrP (Fm-3m)", "r²SCAN": -1.85, "PBEsol": -1.81, "LAK": -1.87, "HSE06": -1.86, "r²SCAN with spin–orbit coupling": -1.85}, {"member": "ZrAs (Fm-3m)", "note": "Its lattice has imaginary harmonic phonons at 295 K in RPBE, of up to 3.5i meV. Whether the real crystal keeps this structure wasn't calculated. In RPBE the program warned that its phonons hadn't converged with their meshes.", "r²SCAN": -1.98, "PBEsol": -1.77, "LAK": -1.99, "HSE06": -1.81, "r²SCAN with spin–orbit coupling": -1.96}], "agreement": {"margin": 0.05, "all methods": {"on_each_member's_sign": {"agree": 4, "disagree": 0}, "on_each_pair's_order": {"agree": 5, "disagree": 0, "too_close_to_tell": 1}}, "PBEsol against r²SCAN": {"on_each_member's_sign": {"agree": 4, "disagree": 0}, "on_each_pair's_order": {"agree": 5, "disagree": 0, "too_close_to_tell": 1}, "mean_difference": 0.785, "mean_absolute_difference_as_percent_of_the_mean_size": 26.1, "mean_absolute_difference_in_changes_between_members_as_percent_of_their_mean_size": 50.8}, "LAK against r²SCAN": {"on_each_member's_sign": {"agree": 4, "disagree": 0}, "on_each_pair's_order": {"agree": 6, "disagree": 0}, "mean_difference": -0.05, "mean_absolute_difference_as_percent_of_the_mean_size": 1.7, "mean_absolute_difference_in_changes_between_members_as_percent_of_their_mean_size": 3.0}, "HSE06 against r²SCAN": {"on_each_member's_sign": {"agree": 4, "disagree": 0}, "on_each_pair's_order": {"agree": 5, "disagree": 0, "too_close_to_tell": 1}, "mean_difference": 0.04, "mean_absolute_difference_as_percent_of_the_mean_size": 1.5, "mean_absolute_difference_in_changes_between_members_as_percent_of_their_mean_size": 3.1}, "r²SCAN with spin–orbit coupling against r²SCAN": {"on_each_member's_sign": {"agree": 4, "disagree": 0}, "on_each_pair's_order": {"agree": 6, "disagree": 0}, "mean_difference": -0.24, "mean_absolute_difference_as_percent_of_the_mean_size": 8.6, "mean_absolute_difference_in_changes_between_members_as_percent_of_their_mean_size": 17.8}}}, {"quantity": "the mean weak-field Hall coefficient at 295 K, for equal relaxation times, in 1e-10 m³/C", "methods_and_checks": ["Plane-wave PAW DFT, on perfect crystals at zero pressure, some of which may really be disordered, or stable only at another pressure or temperature. The main method is r²SCAN. Every method takes the main one's 0 K lattice. The transport is semiclassical, and the scattering isn't calculated: all states are assumed to have equal times. The mean is a third of the Hall tensor's trace, and is negative for electrons. Our Hall coefficients missed their lab check, which was fixed beforehand for equal paths. In 15 nonmagnetic compounds at room temperature, two of them silicides and none an aluminide, the main method's differed from the measured ones by a median 59%, with one sign wrong, and 5 of 14 elements' signs were wrong too. For equal times the compounds' differed by 57%, with no sign wrong. With the phonons' own scattering they differed by 39%, with no sign wrong, in the 14 that gave a value. Most of the measurements are of films or were read off figures, and three doubtful ones were left out. Other studies of three of our worst misses, which we looked for only afterwards, differ from those used by up to tenfold and lie nearer to ours, so these figures may overstate our errors up to twofold."], "members": [{"member": "ZrC (Fm-3m)", "note": "The mean Hall coefficient's sign depends on the scattering: r²SCAN's for equal paths is the opposite of that for the phonons' own scattering in r²SCAN, PBEsol and RPBE, and so may be wrong.", "r²SCAN": -1.14, "PBEsol": -0.203, "LAK": -1.87, "HSE06": -2.82, "r²SCAN with spin–orbit coupling": -1.15}, {"member": "ZrN (Fm-3m)", "r²SCAN": -1.26, "PBEsol": -1.26, "LAK": -1.26, "HSE06": -1.27, "r²SCAN with spin–orbit coupling": -1.25}, {"member": "ZrP (Fm-3m)", "r²SCAN": -2.07, "PBEsol": -2.04, "LAK": -2.06, "HSE06": -1.97, "r²SCAN with spin–orbit coupling": -2.06}, {"member": "ZrAs (Fm-3m)", "note": "Its lattice has imaginary harmonic phonons at 295 K in RPBE, of up to 3.5i meV. Whether the real crystal keeps this structure wasn't calculated. In RPBE the program warned that its phonons hadn't converged with their meshes.", "r²SCAN": -2.24, "PBEsol": -1.95, "LAK": -2.25, "HSE06": -1.91, "r²SCAN with spin–orbit coupling": -2.19}], "agreement": {"margin": 0.05, "all methods": {"on_each_member's_sign": {"agree": 4, "disagree": 0}, "on_each_pair's_order": {"agree": 2, "disagree": 4}}, "PBEsol against r²SCAN": {"on_each_member's_sign": {"agree": 4, "disagree": 0}, "on_each_pair's_order": {"agree": 5, "disagree": 1}, "mean_difference": 0.314, "mean_absolute_difference_as_percent_of_the_mean_size": 18.7, "mean_absolute_difference_in_changes_between_members_as_percent_of_their_mean_size": 74.7}, "LAK against r²SCAN": {"on_each_member's_sign": {"agree": 4, "disagree": 0}, "on_each_pair's_order": {"agree": 5, "disagree": 1}, "mean_difference": -0.183, "mean_absolute_difference_as_percent_of_the_mean_size": 11.2, "mean_absolute_difference_in_changes_between_members_as_percent_of_their_mean_size": 54.3}, "HSE06 against r²SCAN": {"on_each_member's_sign": {"agree": 4, "disagree": 0}, "on_each_pair's_order": {"agree": 2, "disagree": 4}, "mean_difference": -0.315, "mean_absolute_difference_as_percent_of_the_mean_size": 31.6, "mean_absolute_difference_in_changes_between_members_as_percent_of_their_mean_size": 149.4}, "r²SCAN with spin–orbit coupling against r²SCAN": {"on_each_member's_sign": {"agree": 4, "disagree": 0}, "on_each_pair's_order": {"agree": 6, "disagree": 0}, "mean_difference": 0.015, "mean_absolute_difference_as_percent_of_the_mean_size": 1.2, "mean_absolute_difference_in_changes_between_members_as_percent_of_their_mean_size": 4.4}}}, {"quantity": "the mean weak-field Hall coefficient at 295 K, for the phonons' own scattering, in 1e-10 m³/C", "methods_and_checks": ["Plane-wave PAW DFT, on perfect crystals at zero pressure, some of which may really be disordered, or stable only at another pressure or temperature. The main method is r²SCAN. The linearised Boltzmann equation was solved at 295 K, at each functional's own 0 K lattice and without spin–orbit coupling, with harmonic phonons and their couplings from density-functional perturbation theory. It leaves out thermal expansion, anharmonicity, defects and all other scattering. The mean is a third of the Hall tensor's trace, and is negative for electrons. Our Hall coefficients missed their lab check, which was fixed beforehand for equal paths. In 15 nonmagnetic compounds at room temperature, two of them silicides and none an aluminide, the main method's differed from the measured ones by a median 59%, with one sign wrong, and 5 of 14 elements' signs were wrong too. For equal times the compounds' differed by 57%, with no sign wrong. With the phonons' own scattering they differed by 39%, with no sign wrong, in the 14 that gave a value. Most of the measurements are of films or were read off figures, and three doubtful ones were left out. Other studies of three of our worst misses, which we looked for only afterwards, differ from those used by up to tenfold and lie nearer to ours, so these figures may overstate our errors up to twofold."], "members": [{"member": "ZrC (Fm-3m)", "r²SCAN": 3.12, "PBEsol": 4.47, "RPBE": 3.56}, {"member": "ZrN (Fm-3m)", "note": "In r²SCAN and RPBE the program warned that its phonons hadn't converged with their meshes.", "r²SCAN": -1.38, "PBEsol": -1.34, "RPBE": -1.4}, {"member": "ZrP (Fm-3m)", "r²SCAN": -3.45, "PBEsol": -3.12, "RPBE": -3.44}, {"member": "ZrAs (Fm-3m)", "note": "Its lattice has imaginary harmonic phonons at 295 K in RPBE, of up to 3.5i meV. Whether the real crystal keeps this structure wasn't calculated. In RPBE the program warned that its phonons hadn't converged with their meshes. In r²SCAN and PBEsol the program warned that its phonons hadn't converged with their meshes. There's no value in RPBE.", "r²SCAN": -5.55, "PBEsol": -1.85}], "agreement": {"margin": 0.05, "all methods": {"on_each_member's_sign": {"agree": 4, "disagree": 0}, "on_each_pair's_order": {"agree": 5, "disagree": 1}}, "PBEsol against r²SCAN": {"on_each_member's_sign": {"agree": 4, "disagree": 0}, "on_each_pair's_order": {"agree": 5, "disagree": 1}, "mean_difference": 1.35, "mean_absolute_difference_as_percent_of_the_mean_size": 40.1, "mean_absolute_difference_in_changes_between_members_as_percent_of_their_mean_size": 42.7}, "RPBE against r²SCAN": {"on_each_member's_sign": {"agree": 3, "disagree": 0}, "on_each_pair's_order": {"agree": 3, "disagree": 0}, "mean_difference": 0.143, "mean_absolute_difference_as_percent_of_the_mean_size": 5.9, "mean_absolute_difference_in_changes_between_members_as_percent_of_their_mean_size": 7.0}}}, {"quantity": "the transverse magnetoresistance at 295 K, in 10 T and for a path of 10 nm, in %", "methods_and_checks": ["Plane-wave PAW DFT, on perfect crystals at zero pressure, some of which may really be disordered, or stable only at another pressure or temperature. The main method is r²SCAN. Every method takes the main one's 0 K lattice. The transport is semiclassical, and the scattering isn't calculated: all states are assumed to have equal paths. It's a mean over three axes at right angles, and has no lab check."], "members": [{"member": "ZrC (Fm-3m)", "r²SCAN": 1.8, "PBEsol": 1.9, "LAK": 1.6, "HSE06": 1.4, "r²SCAN with spin–orbit coupling": 1.6}, {"member": "ZrN (Fm-3m)", "r²SCAN": 0.63, "PBEsol": 0.65, "LAK": 0.62, "HSE06": 0.57, "r²SCAN with spin–orbit coupling": 0.56}, {"member": "ZrP (Fm-3m)", "r²SCAN": 0.34, "PBEsol": 0.37, "LAK": 0.35, "HSE06": 0.41, "r²SCAN with spin–orbit coupling": 0.34}, {"member": "ZrAs (Fm-3m)", "note": "Its lattice has imaginary harmonic phonons at 295 K in RPBE, of up to 3.5i meV. Whether the real crystal keeps this structure wasn't calculated. In RPBE the program warned that its phonons hadn't converged with their meshes.", "r²SCAN": 0.42, "PBEsol": 0.46, "LAK": 0.41, "HSE06": 0.41, "r²SCAN with spin–orbit coupling": 0.41}], "agreement": {"margin": 0.01, "all methods": {"on_each_member's_sign": {"agree": 4, "disagree": 0}, "on_each_pair's_order": {"agree": 5, "disagree": 0, "too_close_to_tell": 1}}, "PBEsol against r²SCAN": {"on_each_member's_sign": {"agree": 4, "disagree": 0}, "on_each_pair's_order": {"agree": 6, "disagree": 0}, "mean_difference": 0.0475, "mean_absolute_difference_as_percent_of_the_mean_size": 6.0, "mean_absolute_difference_in_changes_between_members_as_percent_of_their_mean_size": 5.4}, "LAK against r²SCAN": {"on_each_member's_sign": {"agree": 4, "disagree": 0}, "on_each_pair's_order": {"agree": 6, "disagree": 0}, "mean_difference": -0.0525, "mean_absolute_difference_as_percent_of_the_mean_size": 7.2, "mean_absolute_difference_in_changes_between_members_as_percent_of_their_mean_size": 13.7}, "HSE06 against r²SCAN": {"on_each_member's_sign": {"agree": 4, "disagree": 0}, "on_each_pair's_order": {"agree": 5, "disagree": 0, "too_close_to_tell": 1}, "mean_difference": -0.1, "mean_absolute_difference_as_percent_of_the_mean_size": 16.9, "mean_absolute_difference_in_changes_between_members_as_percent_of_their_mean_size": 31.8}, "r²SCAN with spin–orbit coupling against r²SCAN": {"on_each_member's_sign": {"agree": 4, "disagree": 0}, "on_each_pair's_order": {"agree": 6, "disagree": 0}, "mean_difference": -0.07, "mean_absolute_difference_as_percent_of_the_mean_size": 8.8, "mean_absolute_difference_in_changes_between_members_as_percent_of_their_mean_size": 14.4}}}]}